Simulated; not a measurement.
{"formula": "FeRhPd2", "space_group": "P4mm", "property": "magnetic ground state among collinear orders", "method": {"name": "r²SCAN", "program": "dft", "known_error": "On metals of V to Ni other than oxides and halides in our tests, it told rightly whether a magnet has a net moment or is an antiferromagnet in 82 of 96, made strong magnets' net moments 14% too large on average, and gave moments to 13 of 22 that have no magnetic order. Its competing phases and elements may have used any of our builds. Put on one zero, their energies agreed within 0.13 meV per atom in nine of ten, but about one magnetic run in fifty ended in another state."}, "notes": ["The moments are spins alone, and a site's is that within a sphere whose radius is about 0.4 of its atom's shortest bond.", "A label such as Pd1 counts that element's sites, in the structure's order.", "Moments that are too large can reverse the polarisation's sign, as they do in iron.", "r²SCAN puts the magnetic metals Cr, Fe and Co too low in energy beside many of their compounds, so one that has been made can seem unstable, most of all where that element is among its competing phases.", "In our tests r²SCAN made most magnetic metals' net moments too large, a few by over half. A weak moment can be several times too large, and even a large one may not be real."], "caution": "Some of these results are doubtful; see the notes after them.", "structure": {"cell": {"a": 2.806, "c": 7.24}, "sites": [["Fe", "1a", 0, 0, 0], ["Rh", "1b", 0.5, 0.5, 0.2194], ["Pd", "1a", 0, 0, 0.4884], ["Pd", "1b", 0.5, 0.5, 0.7634]], "relaxed_in": "r²SCAN", "starting_structure": "a calculated one from the Alexandria database"}, "values": {"magnetic_order": "ferromagnetic", "kind_of_order_is_decided_in_this_method": true, "net_moment_μB_per_formula_unit": 4.91, "magnetisation_T": 1.0, "site_moments_μB": {"Fe": 3.39, "Rh": 0.95, "Pd1": 0.28, "Pd2": 0.36}, "spin_polarisation_at_fermi_level_percent": -43, "list_of_orders": [{"order": "parallel spins", "energy_meV_per_magnetic_atom": 0}, {"order": "spins opposed in none of the Fe–Fe pairs at 2.80 Å and all at 7.26 Å", "energy_meV_per_magnetic_atom": 4.7}, {"order": "spins opposed in all of the Fe–Fe pairs at 2.80 Å and all at 7.26 Å", "energy_meV_per_magnetic_atom": 36}, {"order": "spins opposed in 1/4 of the Fe–Fe pairs at 2.80 Å and none at 7.26 Å", "energy_meV_per_magnetic_atom": 41}]}, "ground_state": {"method": "r²SCAN", "program": "dft", "energy_above_hull_meV_per_atom": 58}, "notes_on_the_results": {"notes": ["By their coarse meshes of k-points, the list's energies can be several meV off.", "The polarisation is averaged over about 0.1 eV, and is negative since it favours the minority spin.", "This is the lowest state found from 11 collinear starts. The list's distances and energies, per Fe, are from rougher runs with fewer k-points, on the structure relaxed from parallel spins. With the full k-points, and relaxed only where that promised a gain, the best other state lies 7.5 meV per Fe higher. The list leaves out further states, from +43 up.", "The ground state leaves out spin–orbit coupling, which is strong on Rh, and can change or remove the moments, and with them the order and any gap."]}}